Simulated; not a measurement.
{"material": "amorphous SiO₂/largely crystalline HfO₂ with an oxide layer of 50% Ce and 50% Sn", "family": "dipole layers between amorphous silica and largely crystalline hafnia", "design": {"dopant": "Sn", "codopant": "Ce", "share": 50}, "added_cations_1e14_per_cm2": {"Ce": 3.63, "Sn": 3.63}, "method": "Learned potentials made this structure. NEP89 quenched the two films, and PET-MAD relaxed them, and then, with every mass set to 25 u, melted the middle of the stack at 5000 K, held it at 3200 K for 4.5 ps, cooled it to 1400 K in 9 ps and then to 100 K, and relaxed it. r²SCAN at 500 eV (PAW, Γ point, dipole correction) then relaxed it for up to 12 steps, towards 0.12 eV/Å. Atoms tagged 0 stayed where the potentials put them, and those tagged 2 moved as one body. The undoped stacks' and crystalline oxides' values were calculated beforehand in the DFT code, with the same PAW files. A threshold shift is the vacuum step of a blank, which is the same stack with a layer of HfO₂, less this stack's.", "check_against_measurements": "This method missed its check: for six elements, differences between mean shifts were 0.32 V off, where 0.25 was allowed and predicting no change gives 0.44. That supports a large change's direction, and not its size. The other quantities are unchecked. No measured shift was compared for Ce. No measured shift was compared for Sn.", "limits": "There is no silicon channel, gate metal or fixed charge, and the layer was put at the interface by hand. The potentials have no explicit long-range electrostatics. PET-MAD's energies favour large dipoles more than r²SCAN's do, so it probably exaggerates differences between layers. The slab's free faces can set its gap. The melt's height is fixed by an assumed volume for each oxide, which the added thickness mostly repeats.", "note": "This is one small glass. Its step scatters from glass to glass by 0.6 to 1.2 V, depending on the layer, so only the mean of many is a prediction. A state's shares are as the DFT code divides it among the atoms, and another division would give other shares.", "zero_of_the_shifts": "The blank only adds HfO₂ to HfO₂, which should shift nothing, yet its vacuum step lies 0.26 ± 0.05 V from that of the stack with no layer, for an unknown cause. So the zero of these shifts is unsure by about that much, and those from the blank were mostly more negative than the measured ones.", "threshold_shift_of_all_cells_V": {"mean": -0.331, "standard_error": 0.055, "cells": 119, "mean_from_the_stack_with_no_layer": -0.073}, "left_out_of_the_mean_because": "the gap was under 0.2 eV", "r2SCAN": {"vacuum_step_hafnia_less_silica_eV": -2.337, "slab_gap_eV": 0.031, "highest_filled_state_shares": {"O": 0.94, "Si": 0.05, "Hf": 0.0, "Ce": 0.01, "Sn": 0.0}, "lowest_empty_state_shares": {"O": 0.03, "Si": 0.0, "Hf": 0.0, "Ce": 0.96, "Sn": 0.0}, "threshold_shift_V": 1.362, "largest_force_left_eV_per_angstrom": 0.05, "dopants": {"Ce": {"effective_coordination_number": 3.98, "oxygen_bond_angstrom": 2.173, "share_of_its_oxygens_on_Si": 0.6, "share_of_its_oxygens_on_Hf": 0.33}, "Sn": {"effective_coordination_number": 5.21, "oxygen_bond_angstrom": 2.047, "share_of_its_oxygens_on_Si": 0.56, "share_of_its_oxygens_on_Hf": 0.44}}, "Si_O_Si_bridges": 37, "oxygens_on_one_Si": 22, "O_O_bonds": 0}, "structure_from_the_learned_potentials": {"cell_angstrom": [10.5, 10.5, 30.0], "elements": "O O O O O O Si O Si Si Si O O O O O Si Si Si O O O O O O Si Si Si O O O Si O O O O Si O O O O Si O O O O Si Si O O Si Si O O Si O O O O O Si Si Si Si O O O Si O O O Si O O Hf O O Hf O Hf O O O Hf O Hf O O O O Hf O Hf Hf Hf Hf O O O O O O Hf O O O Hf O Hf O O O O Hf O O Hf Hf O O O Hf O O Hf O Hf O O O Hf Hf O O O Hf Hf O O O O Hf O O Ce Ce Sn O Ce O Ce O O Sn O O O O Sn O O O O O Sn O O O", "tags": "101110011011010001010010011000100001011110010000100011110011111001010101211122122221221112212111211211222111121122221212211221122111221221112221111111111111111111111111", "positions_angstrom": [[7.785, 2.513, 10.153], [5.072, 6.774, 6.702], [4.422, 7.29, 10.095], [4.896, 2.772, 11.648], [1.574, 8.852, 12.494], [7.881, 7.636, 6.365], [1.552, 8.604, 6.707], [2.111, 4.722, 16.459], [3.212, 6.132, 9.843], [4.148, 9.952, 6.54], [7.821, 9.513, 11.328], [1.626, 6.508, 9.793], [2.979, 3.093, 6.609], [5.674, 10.136, 14.798], [3.766, 5.393, 8.432], [9.77, 1.144, 8.797], [4.413, 2.364, 6.841], [5.867, 5.916, 16.837], [8.202, 1.289, 9.2], [3.331, 5.092, 11.128], [1.189, 4.68, 8.191], [5.832, 3.13, 6.533], [6.008, 1.524, 16.66], [2.469, 7.542, 7.572], [9.342, 5.638, 5.644], [2.817, 8.312, 13.407], [5.862, 9.185, 13.478], [9.357, 4.074, 6.09], [6.7, 7.83, 8.556], [0.802, 9.751, 7.571], [6.453, 5.688, 10.088], [0.252, 5.694, 9.052], [4.373, 0.968, 5.992], [9.897, 6.681, 8.052], [2.63, 5.498, 6.109], [7.045, 8.091, 10.999], [3.447, 0.871, 8.994], [8.656, 3.254, 15.399], [0.698, 9.79, 10.112], [1.222, 3.343, 18.564], [6.557, 2.168, 14.241], [7.42, 2.819, 6.813], [1.883, 1.278, 8.811], [10.004, 4.603, 17.248], [0.444, 3.66, 6.002], [4.423, 2.023, 8.429], [1.805, 4.212, 6.734], [0.62, 0.262, 8.81], [9.382, 9.489, 11.92], [3.784, 10.035, 8.132], [9.432, 7.019, 6.511], [6.34, 7.835, 6.979], [3.626, 0.645, 10.576], [9.83, 5.078, 10.167], [6.099, 7.262, 9.95], [6.353, 8.206, 20.522], [8.34, 2.939, 5.404], [7.462, 1.465, 7.746], [5.168, 5.434, 12.865], [4.335, 8.817, 12.986], [3.538, 5.315, 12.738], [6.629, 0.85, 15.286], [0.91, 3.768, 16.988], [3.541, 6.37, 7.157], [8.438, 3.956, 7.488], [7.786, 10.409, 9.974], [2.795, 9.296, 5.835], [7.951, 2.993, 13.944], [5.598, 9.187, 6.415], [6.774, 10.086, 12.458], [0.24, 7.899, 5.968], [0.508, 9.87, 11.722], [7.73, 3.096, 22.577], [8.832, 8.34, 20.971], [2.348, 6.574, 20.491], [3.681, 8.513, 17.372], [7.729, 10.097, 22.578], [3.891, 1.342, 23.075], [6.187, 6.583, 18.303], [1.226, 6.591, 24.17], [7.774, 1.344, 24.535], [10.258, 6.593, 22.776], [10.257, 3.093, 22.778], [10.469, 8.291, 18.83], [2.521, 4.842, 24.546], [1.226, 3.091, 24.17], [9.1, 6.665, 18.997], [1.157, 6.399, 18.819], [1.172, 8.399, 20.421], [7.773, 4.843, 24.533], [6.48, 3.09, 24.164], [3.678, 4.799, 20.894], [9.143, 4.842, 23.062], [5.109, 1.164, 18.459], [2.439, 3.036, 20.44], [7.553, 9.995, 20.342], [0.08, 1.341, 24.59], [5.154, 6.752, 15.639], [3.348, 1.091, 16.934], [5.334, 1.34, 24.596], [2.83, 6.659, 13.321], [6.239, 9.891, 18.661], [1.226, 10.09, 24.17], [0.079, 4.842, 24.592], [2.48, 6.595, 22.588], [8.137, 0.346, 15.394], [4.952, 4.757, 19.22], [7.187, 5.325, 16.057], [4.842, 8.417, 19.133], [10.256, 10.091, 22.779], [0.959, 8.203, 17.079], [3.644, 8.333, 20.874], [5.004, 10.091, 22.783], [6.48, 6.59, 24.164], [2.521, 1.345, 24.547], [5.333, 8.34, 24.595], [7.666, 6.659, 20.472], [9.144, 1.342, 23.063], [4.044, 2.94, 19.069], [2.478, 3.096, 22.587], [7.731, 6.595, 22.577], [7.529, 3.069, 20.497], [1.199, 4.779, 20.792], [2.521, 8.344, 24.544], [3.893, 8.341, 23.073], [2.62, 8.607, 14.999], [2.103, 9.949, 16.578], [5.333, 4.841, 24.595], [7.772, 8.343, 24.532], [0.676, 0.007, 15.429], [10.286, 4.953, 19.406], [2.32, 10.216, 20.465], [0.079, 8.34, 24.592], [5.004, 3.091, 22.783], [3.769, 6.495, 19.019], [6.48, 10.09, 24.165], [9.144, 8.341, 23.062], [6.714, 3.542, 18.494], [6.421, 4.902, 20.595], [6.375, 1.442, 20.129], [5.005, 6.59, 22.781], [3.891, 4.841, 23.074], [2.478, 10.097, 22.588], [8.923, 4.945, 20.963], [6.465, 3.877, 11.048], [2.722, 6.81, 16.698], [6.511, 6.021, 14.17], [9.169, 2.088, 13.383], [2.893, 1.969, 12.036], [3.031, 3.984, 13.522], [3.494, 2.747, 15.502], [1.133, 10.29, 18.535], [4.747, 4.764, 17.13], [9.849, 1.381, 15.218], [3.826, 10.234, 19.165], [9.414, 1.727, 17.293], [1.068, 1.442, 20.485], [1.018, 0.859, 12.182], [10.113, 1.192, 19.11], [3.334, 1.383, 14.092], [6.82, 7.886, 13.779], [9.082, 9.9, 18.977], [0.965, 2.645, 15.828], [3.496, 1.369, 21.05], [8.256, 3.468, 17.283], [8.812, 1.252, 20.861], [9.137, 3.168, 19.251], [7.555, 4.429, 13.266]]}, "structure_after_r2SCAN": {"cell_angstrom": [10.5, 10.5, 30.0], "elements": "O O O O O O Si O Si Si Si O O O O O Si Si Si O O O O O O Si Si Si O O O Si O O O O Si O O O O Si O O O O Si Si O O Si Si O O Si O O O O O Si Si Si Si O O O Si O O O Si O O Hf O O Hf O Hf O O O Hf O Hf O O O O Hf O Hf Hf Hf Hf O O O O O O Hf O O O Hf O Hf O O O O Hf O O Hf Hf O O O Hf O O Hf O Hf O O O Hf Hf O O O Hf Hf O O O O Hf O O Ce Ce Sn O Ce O Ce O O Sn O O O O Sn O O O O O Sn O O O", "tags": "101110011011010001010010011000100001011110010000100011110011111001010101211122122221221112212111211211222111121122221212211221122111221221112221111111111111111111111111", "positions_angstrom": [[7.756, 2.502, 10.157], [5.072, 6.774, 6.702], [4.404, 7.318, 10.071], [4.768, 2.854, 11.63], [1.532, 8.887, 12.454], [7.881, 7.636, 6.365], [1.552, 8.604, 6.707], [1.948, 4.825, 16.409], [3.194, 6.166, 9.82], [4.148, 9.952, 6.54], [7.785, 9.526, 11.314], [1.613, 6.532, 9.768], [2.979, 3.093, 6.609], [5.58, 10.262, 14.732], [3.766, 5.393, 8.432], [9.77, 1.144, 8.797], [4.413, 2.364, 6.841], [5.719, 6.014, 16.773], [8.202, 1.289, 9.2], [3.284, 5.151, 11.122], [1.189, 4.68, 8.191], [5.832, 3.13, 6.533], [5.931, 1.65, 16.597], [2.469, 7.542, 7.572], [9.342, 5.638, 5.644], [2.773, 8.386, 13.37], [5.809, 9.275, 13.448], [9.357, 4.074, 6.09], [6.7, 7.83, 8.556], [0.802, 9.751, 7.571], [6.412, 5.701, 10.103], [0.252, 5.694, 9.052], [4.373, 0.968, 5.992], [9.897, 6.681, 8.052], [2.63, 5.498, 6.109], [7.008, 8.102, 11.009], [3.447, 0.871, 8.994], [8.556, 3.372, 15.344], [0.67, 9.8, 10.111], [1.057, 3.445, 18.497], [6.481, 2.296, 14.167], [7.42, 2.819, 6.813], [1.883, 1.278, 8.811], [9.83, 4.692, 17.186], [0.444, 3.66, 6.002], [4.423, 2.023, 8.429], [1.805, 4.212, 6.734], [0.62, 0.262, 8.81], [9.335, 9.496, 11.918], [3.784, 10.035, 8.132], [9.432, 7.019, 6.511], [6.34, 7.835, 6.979], [3.604, 0.669, 10.582], [9.876, 5.078, 10.197], [6.078, 7.276, 9.946], [6.124, 8.306, 20.457], [8.34, 2.939, 5.404], [7.462, 1.465, 7.746], [5.102, 5.491, 12.866], [4.293, 8.87, 12.957], [3.48, 5.391, 12.72], [6.536, 0.977, 15.212], [0.745, 3.875, 16.931], [3.541, 6.37, 7.157], [8.438, 3.956, 7.488], [7.775, 10.407, 9.955], [2.795, 9.296, 5.835], [7.879, 3.124, 13.887], [5.598, 9.187, 6.415], [6.725, 10.146, 12.41], [0.24, 7.899, 5.968], [0.45, 9.895, 11.71], [7.469, 3.188, 22.5], [8.591, 8.429, 20.899], [2.124, 6.667, 20.403], [3.541, 8.644, 17.291], [7.468, 10.189, 22.501], [3.63, 1.434, 22.997], [5.998, 6.678, 18.248], [0.965, 6.683, 24.092], [7.512, 1.436, 24.458], [9.997, 6.685, 22.699], [9.996, 3.185, 22.701], [10.276, 8.367, 18.708], [2.259, 4.934, 24.469], [0.965, 3.183, 24.093], [8.885, 6.765, 18.923], [0.929, 6.494, 18.754], [0.946, 8.504, 20.314], [7.512, 4.935, 24.456], [6.219, 3.182, 24.087], [3.443, 4.897, 20.805], [8.882, 4.934, 22.985], [4.914, 1.235, 18.355], [2.234, 3.133, 20.356], [7.337, 10.084, 20.262], [-0.181, 1.433, 24.513], [5.039, 6.855, 15.562], [3.24, 1.176, 16.878], [5.073, 1.432, 24.518], [2.783, 6.733, 13.322], [6.04, 9.978, 18.581], [0.965, 10.182, 24.093], [-0.182, 4.935, 24.515], [2.219, 6.687, 22.511], [8.036, 0.44, 15.301], [4.74, 4.856, 19.144], [7.052, 5.409, 16.025], [4.626, 8.512, 19.069], [9.995, 10.183, 22.702], [0.839, 8.301, 16.996], [3.406, 8.415, 20.8], [4.743, 10.183, 22.706], [6.219, 6.682, 24.086], [2.26, 1.437, 24.47], [5.072, 8.432, 24.518], [7.43, 6.756, 20.385], [8.882, 1.434, 22.985], [3.868, 3.032, 18.988], [2.217, 3.188, 22.51], [7.47, 6.687, 22.5], [7.32, 3.174, 20.415], [0.964, 4.872, 20.731], [2.26, 8.436, 24.467], [3.632, 8.433, 22.996], [2.527, 8.712, 14.944], [1.972, 10.046, 16.52], [5.072, 4.933, 24.518], [7.511, 8.435, 24.455], [0.586, 0.114, 15.323], [10.069, 5.054, 19.342], [2.097, 10.313, 20.384], [-0.182, 8.432, 24.515], [4.743, 3.183, 22.706], [3.556, 6.591, 18.929], [6.219, 10.182, 24.087], [8.883, 8.433, 22.985], [6.572, 3.719, 18.432], [6.173, 4.998, 20.545], [6.175, 1.553, 20.025], [4.744, 6.682, 22.704], [3.63, 4.933, 22.997], [2.217, 10.189, 22.511], [8.678, 5.034, 20.875], [6.411, 3.868, 11.024], [2.605, 6.911, 16.563], [6.447, 6.126, 14.128], [9.086, 2.216, 13.317], [2.777, 2.037, 11.961], [2.933, 4.094, 13.525], [3.334, 2.879, 15.445], [0.944, 10.405, 18.448], [4.577, 4.874, 17.035], [9.742, 1.472, 15.138], [3.632, 10.33, 19.124], [9.259, 1.813, 17.217], [0.844, 1.538, 20.4], [0.921, 0.888, 12.175], [9.898, 1.27, 19.041], [3.205, 1.507, 14.04], [6.786, 7.99, 13.781], [8.886, 9.985, 18.909], [0.821, 2.75, 15.769], [3.263, 1.47, 20.974], [8.091, 3.54, 17.207], [8.59, 1.34, 20.792], [8.96, 3.236, 19.188], [7.5, 4.562, 13.211]]}, "run_times": ["melt and quench of 2 cells with the learned potential PET-MAD, 64 runs (168 atoms): 2,200 to 5,643 s each on 4 vCPUs (AMD EPYC, Intel Xeon).", "r²SCAN relaxation, 127 runs (168 atoms): 482 to 7,716 s each on 16 vCPUs (AMD EPYC, Intel Xeon).", "HSE06 single point, 4 runs (168 atoms): 494 to 1,278 s each on 16 vCPUs (AMD EPYC, Intel Xeon)."]}